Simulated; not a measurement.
{"formula": "Y3AgSn3", "space_group": "C2/m", "property": "electric field gradients and quadrupole couplings", "method": {"name": "r²SCAN", "program": "dft", "known_error": "In our tests on 74 crystals, 83 quadrupole couplings of various elements lay typically 10% from the measured ones, and within 25% four times in five, though small ones can be far off."}, "notes": ["The gradients are for atoms at rest. Vzz is the tensor's principal value of largest size. A site's number counts its element's sites in the structure's order.", "Spin–orbit coupling is left out, which can move the gradients at and beside Sn. In our tests it moved some heavy elements' by next to nothing, and Bi's in Bi₂Se₃ by over half."], "caution": "Some of these results are doubtful; see the notes after them.", "structure": {"cell": {"a": 11.371, "b": 4.56, "c": 14.83, "beta": 109.18}, "sites": [["Y", "4i", 0.0313, 0, 0.3818], ["Y", "4i", 0.0985, 0, 0.9227], ["Y", "4i", 0.2354, 0, 0.225], ["Ag", "4i", 0.2683, 0, 0.6106], ["Sn", "4i", 0.3654, 0, 0.4499], ["Sn", "4i", 0.3706, 0, 0.9242], ["Sn", "4i", 0.4841, 0, 0.7694]], "relaxed_in": "r²SCAN", "starting_structure": "a calculated one from the Alexandria database"}, "values": {"sites": {"Y1": {"Vzz_1e21_V_per_m2": 3.55, "asymmetry": 0.0}, "Y2": {"Vzz_1e21_V_per_m2": -1.08, "asymmetry": 0.5}, "Y3": {"Vzz_1e21_V_per_m2": 2.21, "asymmetry": 0.92}, "Ag": {"Vzz_1e21_V_per_m2": 4.14, "asymmetry": 0.24, "Vzz_axis": "at 86° to its shortest bond (to Sn)"}, "Sn1": {"Vzz_1e21_V_per_m2": 14.9, "asymmetry": 0.16}, "Sn2": {"Vzz_1e21_V_per_m2": -13.6, "asymmetry": 0.42}, "Sn3": {"Vzz_1e21_V_per_m2": 12.6, "asymmetry": 0.83}}}, "ground_state": {"method": "r²SCAN", "program": "dft", "energy_above_hull_meV_per_atom": 43, "magnetic_order": "none"}, "notes_on_the_results": {"notes": ["By Löwdin's projections, Ag's d orbitals hold 9.75 electrons, and dxy + dx²−y² − (dxz + dyz)/2 − dz² is −0.03, with z along the axis of Vzz. These counts move charge from anions to cations, so they compare only between sites with like neighbours, and to about 0.03 electron. A positive imbalance makes Vzz more positive, but uneven p orbitals, which aren't counted, often outweigh it.", "At Y1, Y2, Y3, Sn1, Sn2 and Sn3, a coarser mesh of k-points may change the gradient by up to a quarter, or by 0.04 × 10²¹ V/m² where it is small.", "Where the asymmetry is near 1, Vzz's sign and axis say little."]}, "run_times": {"this_property": ["r²SCAN single point with electric field gradients, 2 runs (14 atoms): 21 s (288 k-points) and 28 s (576 k-points) on 16 vCPUs (AMD EPYC).", "r²SCAN single point (14 atoms, 288 k-points): 27 s on 16 vCPUs (AMD EPYC).", "Together these used 20 vCPU-minutes."]}}